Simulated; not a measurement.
{"fragment": "O3", "formula": "O3", "covered_by": "acac*, 5 in the cell, or 3.1 a nm²", "abbreviations": {"acac": "acetylacetonate, C5H7O2"}, "face": "Ir(111)", "about": "Part of a network of reactions for the thermal atomic layer deposition of Ir on itself. The slab was cut from the crystal at rev-vdW-DF2's lattice (a = 3.859 Å), and is 11.1 Å thick, with its lowest 67% of atoms held. In rev-vdW-DF2's tests of this slab with Cl, CO and an adatom, a finer k-mesh than the energies' moved an energy of adsorption by up to 0.02 eV (1.0%), a wider cell (where the site was the same) by 0.05 eV (2.3%), and more held layers by 0.06 eV (2.9%), where the percentages are of those energies' mean size.", "method": "Plane-wave PAW DFT in our DFT code. rev-vdW-DF2 made the structures and vibrations, from starts that learned potentials proposed, and r²SCAN+rVV10, optB88-vdW and RPBE are single points on those structures. optB88-vdW is close kin to rev-vdW-DF2, so their agreement shows little. RPBE has no dispersion, so it binds large fragments too weakly, to the slab and to each other. A star marks what is adsorbed. Energies are electronic, with no zero-point energy unless they say so. PET-MAD ran with D3 dispersion. The slab is Ir150, with its lowest 100 atoms held, in a cell of 1.61 nm² by 30 Å, with a dipole correction. Its k-mesh is 2×2 shifted for structures and 3×3 shifted for energies, which are extrapolated from a Gaussian smearing of 0.2 eV. Each energy had a search for lower electronic states. rev-vdW-DF2's also tested for a magnet, and the other methods have spin only where it found one. In a bond or a structure the slab's atoms are marked (s) and the layer's (l), and z is from the slab's highest atom under the layer alone. Atoms count as bonded within 1.22 times the sum of their covalent radii plus 0.1 Å, and hollows of different stacking aren't told apart. Wavenumbers are with the slab held still, so by the reduced mass the stretch of a bond to one of its atoms is too low, by up to about half where that atom is much the lighter. The layer is held still too, so the stretch of a heavy atom's bond to one of its light atoms can be several times too low. The layer's copies are spectators, and whatever the equation names is added to them. Every structure has that same count, which stay whole on the slab but are arranged anew, and its energy is taken against the layer alone, as its own search arranged it, which needn't be the lowest way. What is added can squeeze the spectators into the rest of a small cell, which can cost more than on a wide face at this coverage. Only a metal atom that is added, bare or in a complex, may bond to spectators, and not if one of its ligands is their like. Any other bond to one counts as another species, and so as another step. Whether such a layer would form, or last at a process's temperature, isn't tested here.", "the_layer_alone_in_rev-vdW-DF2": {"copies_by_their_bonds": {"C to 1 Ir; O to 1 Ir (×2)": 3, "C to 1 Ir (×2); O to 1 Ir (×2)": 2}}, "known_errors": ["Against 9 binding energies of H, O and small molecules on Ru, Rh and Ir, derived from measurements, the mean absolute error was 0.33 eV (29% of the mean size) in rev-vdW-DF2, 0.49 (43%) in r²SCAN+rVV10, 0.33 (29%) in optB88-vdW and 0.29 (25%) in RPBE. In rev-vdW-DF2, all of them were too strong. RPBE's error is mostly that of NH₃ and two alkanes, which it binds too weakly or not at all. In rev-vdW-DF2, 7 differences between them of over 0.2 eV (0.61 on average) were 25% off, and 100% had the right sign. So rev-vdW-DF2 missed our pass mark (0.2 eV and 25%, with differences under 50% off and 85% right in sign). Trends between faces are barely tested. No measured case had a halogen, a precursor or a large ligand, or was on Mo or a compound.", "That check is of clean faces. Among spectators only two values were checked, water's binding among O on Ru and CO's barrier to burning among O on Rh (with 0.44 of a layer, against the measured 0.5), and the mean absolute error was 0.18 eV (20% of the mean size) in rev-vdW-DF2, 0.33 (37%) in r²SCAN+rVV10, 0.18 (21%) in optB88-vdW and 0.27 (30%) in RPBE. These are too few for a pass.", "A lower arrangement may exist. A fragment that is no step's reactant has seldom had such a start.", "Of 161 random states and tops on covered faces, a search twice as long from another seed found one lower by over 0.1 eV for 29 (18%), by 1.12 eV at most, and only a higher one for 25. It found one for 1 of the 2 that had none.", "In 14 random cases with no spin in the narrower cells, VASP's r²SCAN+rVV10 gave the saddles' heights over their two ends within 0.008 eV of this program's on average (1.0% of their mean size), and 0.04 eV at worst."], "search": "The learned potential PET-MAD relaxed 56 starts, and then 32 changes to the lowest. The starts brought the free molecule down onto the layer or into a hole in it, or took its poses from the clean face, so a lower form may lie behind a barrier. Some were set aside, as it bonded to a spectator (12 starts); it broke up (8 starts); a spectator broke up (2 starts); two spectators came within bonding distance (1 start). Another learned potential relaxed the lowest again. DFT relaxed 6 of the proposed structures.", "reaction": "O3(g) → O3*", "its_energy_eV": {"covered": {"rev-vdW-DF2": -2.72, "r²SCAN+rVV10": -3.18, "optB88-vdW": -2.76, "RPBE": -1.49, "range": "1.69 eV, 67% of their mean size (0.46 eV without RPBE)", "signs": "agree"}}, "in_rev-vdW-DF2": {"bonded": "O to 1 Ir (×2)", "bonds_to_the_slab_Å": {"O1–Ir(s)": [1.99], "O3–Ir(s)": [2.01]}, "own_bonds_Å": {"O1–O2": 1.47, "O2–O3": 1.43}, "bader_charge_e": -0.94, "bader_charges_e": {"O1": -0.45, "O2": -0.09, "O3": -0.41}, "work_function_eV": {"the_layer_alone": 3.24, "with_it": 3.3}, "wavenumbers_cm-1": "106 161 191 215 317 428 504 561 736", "to_the_nearest_spectators_Å": ["O1–H(l) 2.11", "O3–H(l) 2.32", "O1–H(l) 2.37"], "structure_Å": "O1 0.00 0.00 1.90; O2 -0.09 -1.43 2.23; O3 1.18 -2.02 1.90; Ir(s) 0.00 0.27 -0.07; Ir(s) 1.39 -2.14 -0.09; H(l) 1.23 1.39 2.91; H(l) 2.32 -3.68 3.04; H(l) -1.89 0.58 3.19"}, "notes": ["So that value says nothing of the layer's effect, and isn't given."], "doubts": ["Some of these results are doubtful; see the notes after them."], "notes_on_the_results": {"doubts": ["In rev-vdW-DF2 3 of 6 starts of O3* didn't stay as they were. The lowest of those became O2* + O*, 2.29 eV below the given state, which may be short-lived.", "On PET-MAD 21 of 56 starts of O3* broke up, so it may split where it reaches the slab, as most of those starts put it in a ready hole in the layer. Its state is only the lowest that stayed whole."]}, "run_times": ["a search for a fragment's layers with the learned potential PET-MAD (276 atoms): 7,503 s on 16 vCPUs (AMD EPYC).", "anneals by molecular dynamics, and relaxations with a learned potential, and not DFT (220 atoms): 168 s on one shared H100.", "relaxations with a learned potential, and not DFT, 2 runs (220 to 223 atoms): 3 to 5 s each on one shared H100.", "rev-vdW-DF2 relaxation of a slab in our DFT code, 11 runs (220 to 223 atoms): 433 to 3,941 s each on 16 vCPUs (AMD EPYC, Intel Xeon).", "a run of our DFT code that needed more memory (220 atoms): 724 s on 32 vCPUs (AMD EPYC).", "rev-vdW-DF2 single point on a slab in our DFT code, with a search for lower electronic states (220 atoms): 925 s on 60 vCPUs (Intel Xeon).", "a search for a fragment's poses with the learned potential PET-MAD (153 atoms): 1,527 s on 16 vCPUs (Intel Xeon).", "a search for a fragment's poses among spectators with the learned potential PET-MAD (223 atoms): 3,014 s on 16 vCPUs (AMD EPYC).", "rev-vdW-DF2 single point on a slab in our DFT code, with a search for lower electronic states, 3 runs (220 to 223 atoms): 900 to 3,268 s each on 32 vCPUs (AMD EPYC, Intel Xeon).", "r²SCAN+rVV10 single point on a slab in our DFT code, with a search for lower electronic states, 3 runs (220 to 223 atoms): 532 to 1,060 s each on 32 vCPUs (AMD EPYC).", "optB88-vdW single point on a slab in our DFT code, with a search for lower electronic states, 3 runs (220 to 223 atoms): 149 to 871 s each on 32 vCPUs (AMD EPYC, Intel Xeon).", "RPBE single point on a slab in our DFT code, with a search for lower electronic states, 3 runs (220 to 223 atoms): 128 to 496 s each on 32 vCPUs (AMD EPYC).", "rev-vdW-DF2 single point on a slab in our DFT code, with a search for lower electronic states (220 atoms): 176 s on 16 vCPUs (AMD EPYC).", "rev-vdW-DF2 force constants of an adsorbate by finite differences in our DFT code (223 atoms): 2,429 s on 16 vCPUs (Intel Xeon).", "rev-vdW-DF2 relaxation with a molecule's height held in our DFT code, with the learned potential PET-MAD choosing the steps (223 atoms): 773 s on 16 vCPUs (AMD EPYC)."]}